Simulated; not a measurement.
{"formula": "NbCrSi", "space_group": "Pnma", "property": "orbital make-up of the electronic states", "method": {"name": "r²SCAN, with Löwdin's projections of the states", "program": "our DFT code", "known_error": "In our tests on 61 crystals, our DFT code and VASP agreed within 0.05 eV on a centre and 1 point on a share nine times in ten, but another choice of orbitals often changes a share by 10 to 60% of itself, and typically moves a centre by 0.1 eV, or by 0.3 for an early metal's d and 0.7 for a metal's p."}, "notes": ["Our DFT code projects the states on free atoms' orbitals, made orthogonal by Löwdin's method, and our own script averages over energy, so counts and shares are approximate.", "A shell's centre is the mean energy of the middle 80% of its filled states, over all its element's atoms, and its marks are the means around their 10% and 90% points. Its count includes its share of the bonds, so a formally empty shell has one too.", "Energies are from the Fermi level, and states are counted down to −17 eV. A shell may have gaps between its marks, so its centre is a mean and needn't be a level. Weight in a distant band can pull a mark far out, and the centre too.", "Densities of states are of both spins, and are converged to about 5%, except beside narrow peaks and in dips. Those at the Fermi level are averaged over about 0.1 eV, so beside a steep edge they take in its tail.", "The rest of the states lies in shells that aren't named, such as most elements' outer s, or in no orbital, as between the atoms. Most metals' empty p shells aren't projected on, so their neighbours' counts and shares take in part of that weight.", "The remaining notes are on the crystal's structure and ground state.", "r²SCAN can give a metal moments that are too large, or that the real one lacks, and can choose the wrong order."], "values": {"filled_shells": {"Nb 4d": {"electrons_per_atom": 4.4, "centre_eV": -2.61, "lower_mark_eV": -6.1, "upper_mark_eV": -0.8}, "Cr 3d": {"electrons_per_atom": 5.1, "centre_eV": -2.3, "lower_mark_eV": -4.6, "upper_mark_eV": -0.8}, "Si 3p": {"electrons_per_atom": 3.0, "centre_eV": -3.71, "lower_mark_eV": -5.6, "upper_mark_eV": -1.6}}, "states_at_the_fermi_level_per_eV_per_atom": 0.25, "mean_states_per_eV_per_atom_in_ranges_from_the_fermi_level": {"−1.5 to 0 eV": 0.66, "−0.3 to 0 eV": 0.29, "0 to 0.3 eV": 0.5, "0 to 1.5 eV": 0.75}, "shares_at_the_fermi_level_percent": {"Nb 4d": 45, "Cr 3d": 41, "Si 3p": 7, "the rest": 6}, "states_at_the_fermi_level_per_eV_per_atom_of_its_element": {"Nb 4d": 0.34, "Cr 3d": 0.31, "Si 3p": 0.053}}, "structure": {"cell": {"a": 6.297, "b": 3.679, "c": 7.601}, "sites": [["Nb", "4c", 0.0348, 0.25, 0.1732], ["Cr", "4c", 0.1368, 0.25, 0.555], ["Si", "4c", 0.2583, 0.25, 0.8638]], "relaxed_in": "r²SCAN", "starting_structure": "a calculated one from the Open Quantum Materials Database"}, "ground_state": {"method": "r²SCAN", "program": "our DFT code", "energy_above_hull_meV_per_atom": 0, "magnetic_order": "antiferromagnetic"}, "notes_on_the_results": {"notes": ["Within 1.5 eV of the Fermi level the density of states, per eV and atom and averaged over about 0.1 eV, is highest (1.14) at +0.70 eV. Within 1.5 eV of the Fermi level it is lowest (0.23) at −0.05 eV."]}, "run_times": {"this_property": ["Our DFT code, r²SCAN single point with density of states (12 atoms, 300 k-points, 1,782-point k-mesh for the density of states, spin-polarised): 2.4 min on 16 vCPUs (Intel Xeon)."]}}